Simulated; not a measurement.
{"formula": "BaMgTe2O7", "space_group": "Ama2", "property": "band gap", "method": {"name": "HSE06, without phonons or spin–orbit coupling, but for the values that name the coupling", "program": "dft", "known_error": "In our tests on 150 semiconductors to which it gave 1 to 4 eV, HSE06 missed the measured gap by 0.3 eV on average, and was up to about 1 eV too narrow in ionic ones."}, "notes": ["HSE06's band edges were sought on its k-mesh, at points where the ground state's bands lie at or near their edges, and where its own levels pointed to a narrower gap. So a place that symmetry doesn't fix is usually taken from those bands, and is only rough.", "The change that spin–orbit coupling makes to the gap is from HSE06 made self-consistent with it.", "Coordinates of k are in the reciprocal axes of the conventional cell."], "structure": {"cell": {"a": 5.579, "b": 15.279, "c": 7.324}, "sites": [["Ba", "4b", 0.25, 0.2088, 0], ["Mg", "4b", 0.25, 0.1175, 0.4856], ["Te", "4b", 0.25, 0.4221, 0.7383], ["Te", "4b", 0.25, 0.4263, 0.2553], ["O", "4a", 0, 0, 0.125], ["O", "4b", 0.25, 0.364, 0.4975], ["O", "4b", 0.25, 0.4857, 0.9641], ["O", "8c", 0.0057, 0.1439, 0.6879], ["O", "8c", 0.0061, 0.3444, 0.8089]], "relaxed_in": "r²SCAN", "starting_structure": "a measured one from the Crystallography Open Database"}, "values": {"band_gap_eV": 3.81, "gap_type": "indirect, but nearly direct", "valence_top_at": "Γ", "conduction_bottom_at": "near k = (0, 0, 0.42)", "least_direct_gap_eV": 3.83, "least_direct_gap_at": "near k = (0, 0, 0.42)", "band_gap_with_spin_orbit_eV": 3.81, "least_direct_gap_with_spin_orbit_eV": 3.83}, "ground_state": {"method": "r²SCAN", "program": "dft", "energy_above_hull_meV_per_atom": 0, "band_gap_eV": 2.75, "band_gap_with_spin_orbit_eV": 2.75, "magnetic_order": "none"}, "run_times": {"this_property": ["HSE06 single point with band energies, 2 runs (22 atoms, bands at 1 k-point): 37 s (3×3×3 k-mesh) and 47 s (36 k-points) on 16 vCPUs (AMD EPYC).", "HSE06+SOC single point with band energies (22 atoms, 3×3×3 k-mesh, bands at 1 k-point): 6.9 min on 16 vCPUs (AMD EPYC).", "Together these used 2.2 vCPU-hours."]}}